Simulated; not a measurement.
{"formula": "LaRh2O6", "space_group": "P-31m", "property": "Bader charges", "method": {"name": "r²SCAN, with Bader's analysis of the density", "program": "our DFT code", "known_error": "In our tests on over 100 crystals, our DFT code's and VASP's mean charges of an element differed by 0.01 e in the median, and by about 0.3 e at most, in perchlorates, where our DFT code's match a calculation with all the electrons."}, "notes": ["A Bader charge is not an oxidation state: in a salt it's usually smaller, and in an alloy it also counts how the atoms share the space.", "Our own script averages the atoms' charges, and gives any maximum of the density on a bond between two like atoms of a non-metal or metalloid to those atoms.", "The remaining notes are on the crystal's structure and ground state.", "r²SCAN can choose the wrong magnetic order, or give one to a crystal that really has none."], "caution": "The crystal's structure or ground state is in some doubt; see the notes after the results.", "structure": {"cell": {"a": 5.188, "c": 5.146}, "sites": [["La", "1a", 0, 0, 0], ["Rh", "2d", "1/3", "2/3", 0.5], ["O", "6k", 0.3691, 0, 0.2916]], "relaxed_in": "r²SCAN", "starting_structure": "a calculated one from the Alexandria database"}, "values": {"mean_charges_e": {"La": 2.29, "Rh": 1.75, "O": -0.96}, "mean_basin_volumes_Å3": {"La": 19.2, "Rh": 10.5, "O": 13.3}}, "ground_state": {"method": "r²SCAN", "program": "our DFT code", "energy_above_hull_meV_per_atom": 62, "magnetic_order": "antiferromagnetic"}, "notes_on_the_results": {"notes": ["The remaining notes are on the crystal's structure and ground state.", "Without a U, the gap in r²SCAN of a compound with moments on an open d shell can be several times too narrow.", "The ground state leaves out spin–orbit coupling, which is strong on Rh, and can change or remove the moments, and with them the order and any gap."]}, "run_times": {"this_property": ["Our DFT code, r²SCAN single point with Bader charges (18 atoms, 500 k-points, spin-polarised): 33 s on 16 vCPUs (AMD EPYC)."]}}